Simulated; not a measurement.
{"formula": "Sb2TeI", "space_group": "R-3m", "property": "relaxed structure and formation energy", "method": {"name": "r²SCAN+rVV10", "program": "dft", "known_error": "On layered crystals in our tests, it missed measured formation enthalpies by 0.08 eV per atom and volumes by 1.9% on average. Its competing phases and elements may have used any of our builds. Put on one zero, their energies agreed within 0.13 meV per atom in nine of ten, but about one magnetic run in fifty ended in another state."}, "notes": ["The values with spin–orbit coupling rest on a further run, with no atom moved. All the others leave it out.", "The hull is built from a list of measured and predicted phases of these elements, in the same method. Most of those were relaxed by a learned potential and then loosely by DFT, which in a few left the potential's cell as it was.", "A label such as Sb1 counts that element's sites, in the structure's order.", "The formation energy is relative to rhombohedral Sb, trigonal Te and solid I₂.", "Our list of phases has no other structure of this formula, so none was compared.", "Its two gaps alone don't show whether spin–orbit coupling has inverted the bands.", "Without spin–orbit coupling, a narrow gap in r²SCAN+rVV10 of a compound of Sb, Te, Hg or Tl can be too wide as well as too narrow.", "With spin–orbit coupling a gap in r²SCAN+rVV10 is usually too narrow, unless the bands are inverted, so it needn't be nearer the real one than the gap without."], "caution": "Some of these results are doubtful; see the notes after them.", "structure": {"cell": {"a": 4.233, "c": 55.56}, "sites": [["Sb", "6c", 0, 0, 0.0588], ["Sb", "6c", 0, 0, 0.1807], ["Te", "6c", 0, 0, 0.305], ["I", "6c", 0, 0, 0.4293]], "relaxed_in": "r²SCAN+rVV10", "before_relaxation": {"source": "a calculated one, made by putting other elements into a structure from the Materials Project or the Crystallography Open Database and relaxing it with the learned potential PET-OMat", "space_group": "R-3m", "cell": {"a": 4.286, "c": 60.496}, "sites": [["Sb", "6c", 0, 0, 0.0545], ["Sb", "6c", 0, 0, 0.1798], ["Te", "6c", 0, 0, 0.3066], ["I", "6c", 0, 0, 0.4216]]}}, "values": {"formation_energy_eV_per_atom": -0.172, "energy_above_hull_meV_per_atom": 25, "cohesive_energy_eV_per_atom": 2.56, "band_gap_eV": 0.36, "gap_is_direct": true, "least_direct_gap_eV": 0.36, "density_g_per_cm3": 5.76, "volume_Å3_per_atom": 35.92, "magnetic_order": "none", "formation_energy_with_spin_orbit_eV_per_atom": -0.163, "band_gap_with_spin_orbit_eV": 0.1, "least_direct_gap_with_spin_orbit_eV": 0.1, "dimensions_of_bonding": 2, "is_polar": false, "nearest_neighbours_Å": {"Sb–Sb": 2.9, "Sb–Te": 2.97, "Sb–I": 3.2}, "neighbours": {"Sb1": "3 Te at 2.97 Å and 3 I at 3.20 Å [SbTe₃I₃ octahedron, angles 83 to 93°]", "Sb2": "3 Sb at 2.90 Å [trigonal pyramid]", "Te": "3 Sb at 2.97 Å", "I": "3 Sb at 3.20 Å"}, "lowest_mixture_of_other_formulas": [{"formula": "SbTeI", "space_group": "C2/m", "share_of_atoms": 0.75, "formation_energy_eV_per_atom": -0.262, "structure_is_from": "the Materials Project"}, {"formula": "Sb", "share_of_atoms": 0.25}], "energy_above_that_mixture_meV_per_atom": 25}, "notes_on_the_results": {"notes": ["DFT reaches this structure both by itself and after a learned potential has taken the relaxation's first steps. No distortion of lower symmetry was looked for, except any that an order of spins or orbitals brings, so the crystal may be unstable against one.", "With a gap as narrow as this crystal's, r²SCAN+rVV10 can put the wrong valley lowest, as it does in Ge.", "The crystal's relaxation moved far from the starting structure.", "Through its 3 Te and 3 I, Sb1 shares edges with 6 Sb.", "The strongest bonds, judged by their lengths, form layers, and the shortest contact between those is Sb–I at 3.99 Å.", "No moments survive from a start with parallel spins.", "The band gap is direct, at the zone-boundary point k = (0, 0, 1.5). Here k is in the reciprocal axes of the conventional cell."]}, "run_times": {"relaxation_and_ground_state": ["r²SCAN+rVV10 single point, 3 runs (8 atoms, 49 k-points): from 5 s to 19 s (spin-polarised) on 4 vCPUs, summing to 30 s.", "r²SCAN+rVV10 relaxation, 3 runs (8 atoms): from 6 s (49 k-points, 2 steps) to 23 s (49 k-points, 8 steps) on 4 vCPUs, summing to 47 s.", "r²SCAN+rVV10 relaxation (8 atoms, 169 k-points, 6 steps): 9 s on 16 vCPUs (AMD EPYC).", "r²SCAN+rVV10 single point with band energies, 3 runs (8 atoms, 100 k-points): from 9 s (bands at 26 k-points) to 18 s (bands at 56 k-points) on 4 vCPUs, summing to 36 s.", "r²SCAN+rVV10+SOC single point with band energies, 2 runs (8 atoms, 49 k-points): 10 s (bands at 9 k-points) and 30 s (with a search for the band edges over many further k-points) on 4 vCPUs.", "Together these used 13 vCPU-minutes."]}}